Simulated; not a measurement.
{"formula": "La3Ir3Ga8", "space_group": "Immm", "property": "orbital make-up of the electronic states", "method": {"name": "r²SCAN, with Löwdin's projections of the states", "program": "our DFT code", "known_error": "In our tests on 61 crystals, our DFT code and VASP agreed within 0.05 eV on a centre and 1 point on a share nine times in ten, but another choice of orbitals often changes a share by 10 to 60% of itself, and typically moves a centre by 0.1 eV, or by 0.3 for an early metal's d and 0.7 for a metal's p."}, "notes": ["Our DFT code projects the states on free atoms' orbitals, made orthogonal by Löwdin's method, and our own script averages over energy, so counts and shares are approximate.", "A shell's centre is the mean energy of the middle 80% of its filled states, over all its element's atoms, and its marks are the means around their 10% and 90% points. Its count includes its share of the bonds, so a formally empty shell has one too.", "Energies are from the Fermi level, and states are counted down to −12 eV, or −17 for La 5d, Ga 4s and Ga 4p. A shell may have gaps between its marks, so its centre is a mean and needn't be a level. Weight in a distant band can pull a mark far out, and the centre too.", "Densities of states are of both spins, and are converged to about 5%, except beside narrow peaks and in dips. Those at the Fermi level are averaged over about 0.1 eV, so beside a steep edge they take in its tail.", "The rest of the states lies in shells that aren't named, such as most elements' outer s, or in no orbital, as between the atoms. Most metals' empty p shells aren't projected on, so their neighbours' counts and shares take in part of that weight.", "The d shell of La is wide enough to take in part of the neighbours' states, so its weight in the filled states and at the Fermi level can be too high.", "The f shell of La is empty in the free atom, so its count is mixed in from other states, and its weight in the filled states and at the Fermi level depends much on the projection.", "These states are calculated without spin–orbit coupling, which would split Ir 5d."], "structure": {"cell": {"a": 4.309, "b": 10.014, "c": 12.56}, "sites": [["La", "2a", 0, 0, 0], ["La", "4i", 0, 0, 0.3267], ["Ir", "2d", 0.5, 0, 0.5], ["Ir", "4h", 0, 0.2225, 0.5], ["Ga", "8l", 0, 0.284, 0.1192], ["Ga", "8l", 0, 0.3642, 0.3304]], "relaxed_in": "r²SCAN", "starting_structure": "a calculated one from the Alexandria database"}, "values": {"filled_shells": {"La 5d": {"electrons_per_atom": 2.2, "centre_eV": -2.77, "lower_mark_eV": -7.2, "upper_mark_eV": -0.4}, "La 4f": {"electrons_per_atom": 0.2, "centre_eV": -1.82, "lower_mark_eV": -4.6, "upper_mark_eV": -0.2}, "Ir 5d": {"electrons_per_atom": 8.0, "centre_eV": -2.73, "lower_mark_eV": -4.8, "upper_mark_eV": -1.1}, "Ga 4s": {"electrons_per_atom": 1.0, "centre_eV": -6.72, "lower_mark_eV": -9.3, "upper_mark_eV": -2.5}, "Ga 4p": {"electrons_per_atom": 2.1, "centre_eV": -3.27, "lower_mark_eV": -8.3, "upper_mark_eV": -0.6}}, "states_at_the_fermi_level_per_eV_per_atom": 0.55, "mean_states_per_eV_per_atom_in_ranges_from_the_fermi_level": {"−1.5 to 0 eV": 0.53, "−0.3 to 0 eV": 0.59, "0 to 0.3 eV": 0.38, "0 to 1.5 eV": 0.33}, "shares_at_the_fermi_level_percent": {"Ga 4p": 38, "Ir 5d": 27, "La 5d": 23, "La 4f": 3, "Ga 4s": 3, "the rest": 6}, "states_at_the_fermi_level_per_eV_per_atom_of_its_element": {"La 5d": 0.59, "La 4f": 0.074, "Ir 5d": 0.7, "Ga 4s": 0.025, "Ga 4p": 0.37}}, "ground_state": {"method": "r²SCAN", "program": "our DFT code", "energy_above_hull_meV_per_atom": 89, "magnetic_order": "none"}, "notes_on_the_results": {"notes": ["Within 1.5 eV of the Fermi level the density of states, per eV and atom and averaged over about 0.1 eV, is highest (0.69) at the lower end of that range. Within 1.5 eV of the Fermi level it is lowest (0.20) at +1.25 eV."]}, "run_times": {"this_property": ["Our DFT code, r²SCAN single point with density of states (14 atoms, 9×9×9 k-mesh, 17×17×17 k-mesh for the density of states): 95 s on 16 vCPUs (AMD EPYC)."]}}